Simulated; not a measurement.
{"formula": "MoS2", "space_group": "R3m", "property": "band gap", "method": {"name": "HSE06, without phonons or spin–orbit coupling, but for the values that name the coupling", "program": "dft", "known_error": "In our tests on 150 semiconductors to which it gave 1 to 4 eV, HSE06 missed the measured gap by 0.3 eV on average, and was up to about 1 eV too narrow in ionic ones."}, "notes": ["HSE06's band edges were sought on its k-mesh, at points where the ground state's bands lie at or near their edges, and where its own levels pointed to a narrower gap. So a place that symmetry doesn't fix is usually taken from those bands, and is only rough.", "Coordinates of k are in the reciprocal axes of the conventional cell."], "values": {"band_gap_eV": 1.42, "gap_type": "indirect", "valence_top_at": "zone-boundary point k = (0, 0, 1.5)", "conduction_bottom_at": "near k = (0.33, 0.33, 0)", "least_direct_gap_eV": 2.14, "least_direct_gap_at": "near k = (0.33, 0.33, 0)", "band_gap_with_spin_orbit_eV": 1.4}, "structure": {"cell": {"a": 3.175, "c": 18.585}, "sites": [["Mo", "3a", 0, 0, 0], ["S", "3a", 0, 0, 0.2497], ["S", "3a", 0, 0, 0.417]], "relaxed_in": "r²SCAN+rVV10", "starting_structure": "a measured one from the Crystallography Open Database"}, "ground_state": {"method": "r²SCAN+rVV10", "program": "dft", "energy_above_hull_meV_per_atom": 0, "band_gap_eV": 1.02, "magnetic_order": "none"}, "notes_on_the_results": {"notes": ["The gap with spin–orbit coupling is HSE06's, less the 0.02 eV that the coupling takes from the gap in r²SCAN on this structure."]}, "run_times": {"this_property": ["HSE06 single point with band energies (3 atoms, 432 k-points, bands at 3 k-points): 28 s on 16 vCPUs (AMD EPYC).", "r²SCAN single point, 2 runs (3 atoms): 2 s (196 k-points) and 5 s (722 k-points) on 4 vCPUs (Intel Xeon).", "r²SCAN single point with band energies, 2 runs (3 atoms, 196 k-points): 3 s (bands at 38 k-points) and 8 s (bands at 151 k-points) on 4 vCPUs.", "r²SCAN+SOC single point with band energies (3 atoms, 196 k-points, with a search for the band edges): 21 s on 4 vCPUs (Intel Xeon).", "Together these used 10 vCPU-minutes.", "Of these, the runs added for a study of the band edges with spin–orbit coupling used 2.6 vCPU-minutes."]}}